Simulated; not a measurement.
{"formula": "SrLa3MgAlO8", "space_group": "Amm2", "property": "effective masses", "method": {"name": "r²SCAN without spin–orbit coupling or phonons, as the bare bands' conductivity masses, averaged over each edge's carriers at 300 K", "program": "The DFT code and BoltzTraP2 26.3.1", "known_error": "In our tests against HSE06 with spin–orbit coupling, r²SCAN's mean masses were 8% off for the electrons of 12 semiconductors and 13% off for the holes of nine, which were mostly too light."}, "notes": ["A carrier's mass is the harmonic mean over directions.", "The distance to the next band is the least at one k-point, among the states within 0.1 eV of the edge.", "Coordinates of k are in the reciprocal axes of the conventional cell.", "The remaining notes are on the crystal's structure and ground state.", "The gap in r²SCAN is typically 20 to 30% too narrow, by our tests."], "values": {"electron_mass_mₑ": 0.61, "electron_masses_by_direction_mₑ": {"along a": 0.54, "along b": 0.54, "along c": 0.85}, "electron_density_of_states_mass_mₑ": 0.62, "effective_density_of_conduction_states_at_300_K_per_cm3": 1.2e+19, "conduction_bottom_at": "zone-boundary point k = (0, 0, 1)", "distance_to_the_next_conduction_band_eV": 1.51, "hole_mass_mₑ": 2.0, "hole_masses_by_direction_mₑ": {"along c": 0.92, "along a": 4.3, "along b": 4.9}, "hole_density_of_states_mass_mₑ": 6.1, "effective_density_of_valence_states_at_300_K_per_cm3": 3.7e+20, "valence_top_at": "near k = (0.22, 0.17, 0)", "distance_to_the_next_valence_band_eV": 0.0}, "structure": {"cell": {"a": 5.396, "b": 5.415, "c": 12.601}, "sites": [["Sr", "2a", 0, 0, 0], ["La", "2a", 0, 0, 0.2799], ["La", "2b", 0.5, 0, 0.5041], ["La", "2b", 0.5, 0, 0.7825], ["Mg", "2b", 0.5, 0, 0.1374], ["Al", "2a", 0, 0, 0.6434], ["O", "2a", 0, 0, 0.4734], ["O", "2a", 0, 0, 0.8037], ["O", "2b", 0.5, 0, 0.3171], ["O", "2b", 0.5, 0, 0.968], ["O", "8f", 0.2435, 0.2397, 0.6443]], "relaxed_in": "r²SCAN", "starting_structure": "a calculated one from the Materials Project"}, "ground_state": {"method": "r²SCAN", "program": "dft", "energy_above_hull_meV_per_atom": 5, "magnetic_order": "none"}, "run_times": {"this_property": ["r²SCAN single point with band energies, 3 runs (14 atoms, 75 k-points): from 13 s (bands at 1 k-point) to 26 s (bands at 40 k-points) on 4 vCPUs (AMD EPYC), summing to 62 s.", "r²SCAN single point with band energies, 4 runs (14 atoms, 75 k-points): from 17 s (bands at 277 k-points) to 18 s (bands at 320 k-points) on 16 vCPUs (AMD EPYC), summing to 70 s.", "BoltzTraP2, band interpolation and Boltzmann transport (14 atoms, 6 bands, 593 irreducible k-points): 24 s on 4 vCPUs (Intel Xeon).", "Together these used 24 vCPU-minutes."]}}